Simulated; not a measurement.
{"formula": "KDyS2", "space_group": "R-3m", "property": "lattice thermal conductivity", "of": {"temperature_K": 600}, "method": {"name": "the phonons' Boltzmann equation with three-phonon, four-phonon and isotope scattering, and wave-like tunnelling between branches, on forces from r²SCAN+rVV10", "program": "Our DFT code, phono3py 4.13 and FourPhonon 1.3, with our own scripts for the force constants", "known_error": "In our test of r²SCAN near 300 K on 44 crystals that are bonded in three dimensions, it lay typically 13% above single crystals' measured values and 50% above polycrystals', and one in ten was off by a factor of 2."}, "notes": ["The conductivity is a mean over directions, for the perfect lattice as it is at 0 K, whether or not that survives to this temperature.", "The force constants were fitted to the forces in 108 randomly displaced supercells, with Born charges found by perturbation theory in our DFT code with r²SCAN.", "The strongest bonds set the cubic forces' share, which says little of a loosely held atom.", "The carriers' medians are weighted by the heat that each mode carries, and that of the free path needn't be the product of the other two. These medians follow whichever modes still carry the heat, so more scattering can raise them.", "Branches are counted from the lowest at each wavevector.", "The phonons' mesh has 3,969 wavevectors, and a listed mode's share of the heat is that of all its equivalent wavevectors together. The modes nearest Γ also stand for the longer waves that the mesh misses, so their shares, and those of the lowest frequencies, depend on the mesh.", "Tunnelling between branches is in the conductivity, and is left out of the shares of the heat and of the medians.", "The grains' walls are taken to scatter every phonon. The values by axis within one grain have the bulk crystal's tunnelling.", "The 4f levels of Dy, which scatter phonons and hold heat in a real crystal, are left out.", "Wavevectors q are in the reciprocal axes of the conventional cell.", "Our tests of these vibrations against measurement had no crystal with a partly filled 4f shell in the core.", "The remaining notes are on the crystal's structure and ground state.", "Dy is calculated as trivalent, with its 4f electrons held in the core, so their moment and levels are left out. Its PAW file is pslibrary's, regenerated with an added f projector that was set by agreement with VASP.", "The gap in r²SCAN+rVV10 is usually too narrow, but the 4f levels that are left out, above all Pr's and Tb's, can really lie inside a wide gap, and make the real one narrower still."], "caution": "The crystal's structure or ground state is in some doubt; see the notes after the results.", "values": {"conductivity_W_per_m_K": 2.4, "conductivity_by_axis_W_per_m_K": {"a": 2.9, "b": 2.9, "c": 1.5}, "isotopically_pure_conductivity_W_per_m_K": 2.5, "conductivity_in_100_nm_grains_W_per_m_K": 1.9, "conductivity_by_axis_within_one_100_nm_grain_W_per_m_K": {"a": 2.4, "b": 2.4, "c": 0.99}, "frequency_below_which_heat_is_carried_in_100_nm_grains_cm-1": {"50%": 73, "90%": 133}, "percent_of_heat_by_the_lowest_three_branches_in_100_nm_grains": 82, "lattice_thermal_diffusivity_mm2_per_s": 1.5, "isochoric_heat_capacity_MJ_per_m3_K": 1.61, "heat_carriers": {"median_free_path_nm": 12, "median_speed_km_per_s": 2.3, "median_lifetime_ps": 5.3, "percent_of_heat_capacity_that_carries_half_the_heat": 2.6}, "frequency_below_which_heat_is_carried_cm-1": {"50%": 63, "90%": 125}, "percent_of_heat_by_frequency_cm-1": {"0 to 20": 10, "20 to 40": 19, "40 to 60": 17, "60 to 80": 19, "80 to 100": 16, "100 to 120": 6, "120 to 140": 5, "140 to 160": 2, "over 160": 5}, "percent_of_heat_by_branch": {"1": 25, "2": 30, "3": 31, "4": 5, "5": 3, "6": 2, "7 to 12": 5}, "modes_that_carry_the_most_heat": [{"branch": 3, "at": "q = (1/21, 0, 0)", "equivalent_wavevectors": 6, "frequency_cm-1": 23, "speed_km_per_s": 5.0, "lifetime_ps": 28, "percent_of_heat": 3.1}, {"branch": 2, "at": "q = (1/21, 0, 1/3)", "equivalent_wavevectors": 6, "frequency_cm-1": 19, "speed_km_per_s": 2.8, "lifetime_ps": 80, "percent_of_heat": 2.6}, {"branch": 1, "at": "q = (0, 1/21, 1/3)", "equivalent_wavevectors": 6, "frequency_cm-1": 19, "speed_km_per_s": 2.8, "lifetime_ps": 71, "percent_of_heat": 2.3}, {"branch": 3, "at": "q = (0, 0, 1/3)", "equivalent_wavevectors": 2, "frequency_cm-1": 22, "speed_km_per_s": 4.2, "lifetime_ps": 66, "percent_of_heat": 2.3}, {"branch": 1, "at": "q = (1/21, 0, 1/3)", "equivalent_wavevectors": 6, "frequency_cm-1": 16, "speed_km_per_s": 2.3, "lifetime_ps": 72, "percent_of_heat": 1.7}, {"branch": 2, "at": "q = (1/21, 0, 0)", "equivalent_wavevectors": 6, "frequency_cm-1": 13, "speed_km_per_s": 3.0, "lifetime_ps": 38, "percent_of_heat": 1.5}, {"branch": 3, "at": "q = (0, 1/21, 1/3)", "equivalent_wavevectors": 6, "frequency_cm-1": 29, "speed_km_per_s": 4.1, "lifetime_ps": 16, "percent_of_heat": 1.2}, {"branch": 3, "at": "q = (1/21, 1/21, 0)", "equivalent_wavevectors": 6, "frequency_cm-1": 38, "speed_km_per_s": 4.7, "lifetime_ps": 14, "percent_of_heat": 1.1}], "heat_capacity_weighted_anharmonic_linewidth_percent_of_frequency": 3.4, "cubic_forces_at_classical_thermal_displacements_percent_of_harmonic": 28, "four_phonon_percent_of_heat_carrying_phonons_scattering": 13, "tunnelling_percent_of_conductivity": 4}, "structure": {"cell": {"a": 4.016, "c": 21.791}, "sites": [["K", "3a", 0, 0, 0], ["Dy", "3b", 0, 0, 0.5], ["S", "6c", 0, 0, 0.2347]], "relaxed_in": "r²SCAN+rVV10", "starting_structure": "a measured one from the Crystallography Open Database"}, "ground_state": {"method": "r²SCAN+rVV10", "program": "our DFT code", "energy_above_hull_meV_per_atom": 0, "magnetic_order_without_4f_moments": "none"}, "notes_on_the_results": {"notes": ["The conductivity would be 17% higher without four-phonon scattering, and 1% lower in the relaxation-time approximation.", "Our own correction for the longest sound waves, which phono3py's mesh samples poorly, gives 7% of the conductivity.", "Tunnelling isn't calculated again for the mean values without four-phonon scattering, with one isotope of each element and in grains, but is held at 0.11 W/(m K).", "By the fitted force constants, the lowest optical mode at Γ is 105 cm⁻¹, moving the atoms mostly perpendicular to c, with 76% of its kinetic energy on K and 23% on Dy; and the lowest mode of the waves that double the cell, at q = (0, 0, 3/2), is 43 cm⁻¹, moving the atoms mostly perpendicular to c, with 80% of its kinetic energy on Dy and 20% on S.", "A separate calculation of its harmonic spectrum, by frozen waves, found no imaginary mode at its own wavevectors.", "The remaining notes are on the crystal's structure and ground state.", "Learned potentials relaxed some other structures of this formula and put them higher, and DFT didn't calculate them, so one may still be lower."]}, "run_times": {"this_property": ["Drawing of randomly displaced supercells: 1 s on 4 vCPUs (AMD EPYC).", "Our DFT code, r²SCAN+rVV10 single point, 48 runs: from 7 s to 20 s (both of those: 32 atoms, 2×2×2 k-mesh) on 16 vCPUs (AMD EPYC), summing to 8.6 min.", "Our DFT code, r²SCAN+rVV10 single point, 64 runs: from 8 s (16 atoms, 2×2×2 k-mesh) to 22 s (20 atoms, 18 k-points) on 4 vCPUs (AMD EPYC), summing to 17 min.", "Our DFT code, r²SCAN DFPT permittivity and Born charges with their ground state (4 atoms, 108 k-points, 256-point k-mesh for the field's response in a reduced basis, 400-point k-mesh for the sum of the electric susceptibility): 89 s on 4 vCPUs (AMD EPYC).", "phono3py and FourPhonon, phonon Boltzmann transport with three-phonon scattering and randomly sampled four-phonon processes, after a fit of force constants to given forces (4 atoms, 3,969 three-phonon q-points): 2.8 min on 16 vCPUs (Intel Xeon).", "Together these used 4.3 vCPU-hours."]}}